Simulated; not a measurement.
{"material": "amorphous SiO₂/largely crystalline HfO₂ with an oxide layer of Eu", "family": "dipole layers between amorphous silica and largely crystalline hafnia", "design": {"dopant": "Eu", "codopant": null, "share": 50}, "added_cations_1e14_per_cm2": {"Eu": 7.26}, "method": "Learned potentials made this structure. NEP89 quenched the two films, and PET-MAD relaxed them, and then, with every mass set to 25 u, melted the middle of the stack at 5000 K, held it at 3200 K for 4.5 ps, cooled it to 1400 K in 9 ps and then to 100 K, and relaxed it. r²SCAN in VASP at 420 eV (PAW, Γ point, dipole correction) then relaxed it for up to 12 steps, towards 0.12 eV/Å. Atoms tagged 0 stayed where the potentials put them, and those tagged 2 moved as one body. A threshold shift is the vacuum step of a blank, which is the same stack with a layer of HfO₂, less this stack's. The learned potential is poor for open 4f shells, so it melted Y in place of Eu, and only the DFT relaxation tells the two apart. There Eu is trivalent, with its 4f electrons held in the core, so their levels are left out of the gap. Our DFT code has no PAW file of Eu, Gd or Yb with 4f in the core, so VASP calculated these cells. The undoped ones are our DFT code's.", "check_against_measurements": "This method missed its check: for six elements, differences between mean shifts were 0.32 V off, where 0.25 was allowed and predicting no change gives 0.44. That supports a large change's direction, and not its size. The other quantities are unchecked. No measured shift was compared for Eu.", "limits": "There is no silicon channel, gate metal or fixed charge, and the layer was put at the interface by hand. The potentials have no explicit long-range electrostatics. PET-MAD's energies favour large dipoles more than r²SCAN's do, so it probably exaggerates differences between layers. The slab's free faces can set its gap. The melt's height is fixed by an assumed volume for each oxide, which the added thickness mostly repeats.", "note": "This is one small glass. Its step scatters from glass to glass by 0.6 to 1.2 V, depending on the layer, so only the mean of many is a prediction. A state's shares are of its weight inside VASP's PAW spheres, and another division would give other shares.", "zero_of_the_shifts": "The blank only adds HfO₂ to HfO₂, which should shift nothing, yet its vacuum step lies 0.26 ± 0.05 V from that of the stack with no layer, for an unknown cause. So the zero of these shifts is unsure by about that much, and those from the blank were mostly more negative than the measured ones.", "threshold_shift_of_all_cells_V": {"mean": -0.406, "standard_error": 0.071, "cells": 128, "mean_from_the_stack_with_no_layer": -0.141}, "r2SCAN": {"vacuum_step_hafnia_less_silica_eV": -2.339, "slab_gap_eV": 3.67, "highest_filled_state_shares": {"O": 0.94, "Si": 0.0, "Hf": 0.0, "Eu": 0.06}, "lowest_empty_state_shares": {"O": 0.14, "Si": 0.0, "Hf": 0.84, "Eu": 0.02}, "threshold_shift_V": 1.792, "largest_force_left_eV_per_angstrom": 0.148, "dopants": {"Eu": {"effective_coordination_number": 5.12, "oxygen_bond_angstrom": 2.29, "share_of_its_oxygens_on_Si": 0.59, "share_of_its_oxygens_on_Hf": 0.65}}, "Si_O_Si_bridges": 36, "oxygens_on_one_Si": 24, "O_O_bonds": 0}, "structure_from_the_learned_potentials": {"cell_angstrom": [10.5, 10.5, 29.0], "elements": "O O Si Si O O O O O Si O O O Si Si Si O O Si O Si O O Si O Si O Si O O O O O O O Si Si O Si O Si Si Si O O O Si Si O Si O O O O Si O O Si O O O O O O Si O O O O O Si O Hf O O O O Hf Hf Hf O O O O O Hf O Hf O Hf O O O O Hf Hf O O Hf O O O Hf Hf Hf O O O O Hf O O Hf O O Hf Hf O O O O O O O O Hf O Hf O O O O Hf O O O Hf Hf O Hf O O Hf O O O O O O Eu Eu Eu Eu O Eu Eu O O O O Eu O O Eu", "tags": "01011100010100111110101100111011011000000010000101000001101110110101001122121222111121212111222212121112122211222112112212211112111212212221121211111111111111111111", "positions_angstrom": [[4.548, 9.423, 6.113], [9.967, 3.607, 9.081], [1.286, 8.733, 8.722], [0.759, 2.707, 9.482], [8.969, 3.914, 16.5], [2.873, 9.295, 13.851], [8.358, 1.677, 8.283], [8.595, 7.397, 7.577], [8.01, 4.345, 7.388], [4.639, 5.872, 10.005], [7.079, 8.586, 5.624], [1.971, 0.95, 12.593], [4.397, 6.359, 8.5], [4.321, 5.8, 7.004], [4.946, 1.311, 15.818], [6.024, 9.497, 14.121], [9.02, 8.819, 9.89], [7.854, 6.908, 12.414], [7.572, 6.089, 11.028], [0.946, 1.65, 8.265], [9.35, 7.478, 9.047], [2.76, 8.645, 8.035], [6.473, 1.126, 9.761], [8.762, 10.493, 13.829], [8.089, 6.135, 5.397], [7.242, 4.876, 6.044], [8.952, 0.571, 15.377], [3.742, 2.852, 9.64], [4.215, 1.097, 17.238], [6.336, 0.711, 5.141], [4.968, 5.228, 13.035], [3.607, 6.575, 11.001], [6.229, 2.314, 7.181], [2.043, 6.802, 14.035], [2.068, 3.522, 12.79], [0.662, 1.818, 6.654], [0.393, 9.435, 6.047], [3.767, 2.085, 8.115], [6.037, 2.273, 5.583], [2.039, 2.406, 6.079], [8.977, 3.139, 7.852], [6.831, 1.205, 8.181], [2.546, 0.355, 13.963], [0.237, 0.528, 5.748], [6.647, 10.227, 7.56], [4.456, 2.57, 5.442], [3.451, 2.866, 6.698], [1.882, 5.812, 15.3], [1.895, 8.942, 5.606], [1.053, 2.329, 12.461], [9.952, 2.892, 6.57], [6.951, 3.549, 5.072], [3.434, 4.455, 6.98], [9.718, 8.455, 5.454], [8.378, 7.651, 5.989], [4.213, 1.851, 10.827], [2.189, 3.39, 9.751], [3.227, 8.516, 6.461], [9.992, 8.945, 17.866], [6.127, 6.45, 10.402], [3.781, 1.322, 14.562], [3.613, 6.975, 6.133], [5.868, 2.839, 12.891], [4.628, 4.216, 9.879], [6.135, 9.835, 6.063], [8.75, 6.23, 9.948], [0.512, 7.299, 8.899], [7.34, 4.552, 11.593], [0.296, 9.447, 7.66], [5.799, 5.492, 6.437], [6.372, 4.392, 12.882], [1.313, 9.516, 10.119], [1.369, 0.076, 22.399], [5.204, 8.83, 21.92], [9.187, 3.185, 19.696], [0.001, 0.08, 23.872], [9.103, 6.878, 19.853], [9.206, 1.826, 23.499], [1.368, 7.076, 22.398], [9.206, 8.825, 23.502], [1.118, 3.67, 20.246], [9.027, 0.388, 19.602], [2.161, 9.355, 16.929], [7.769, 6.164, 16.263], [5.249, 7.079, 23.878], [7.71, 7.05, 14.373], [8.061, 0.076, 23.927], [5.292, 5.139, 19.641], [2.481, 1.826, 22.115], [8.676, 10.483, 17.448], [3.658, 5.957, 18.747], [0.31, 5.184, 18.176], [0.002, 7.079, 23.872], [8.061, 3.577, 23.926], [3.953, 8.825, 23.503], [6.618, 7.076, 22.404], [0.029, 1.236, 17.624], [10.454, 5.332, 21.914], [5.969, 1.232, 11.644], [7.729, 1.827, 22.116], [5.571, 2.8, 15.657], [1.029, 10.398, 20.32], [7.032, 4.192, 16.321], [1.368, 3.576, 22.398], [5.98, 8.904, 19.556], [8.06, 7.076, 23.928], [5.249, 0.078, 23.876], [7.73, 5.327, 22.115], [7.158, 4.867, 14.257], [7.603, 1.949, 19.652], [7.732, 8.826, 22.116], [5.25, 3.578, 23.878], [3.953, 5.326, 23.504], [1.208, 7.421, 20.094], [4.107, 3.459, 19.506], [3.954, 1.825, 23.505], [9.815, 5.853, 16.496], [6.199, 7.008, 20.207], [10.454, 8.831, 21.915], [5.203, 5.331, 21.92], [4.154, 9.304, 19.116], [0.001, 3.578, 23.87], [2.808, 3.577, 23.926], [5.651, 7.916, 14.298], [1.965, 2.768, 16.455], [0.297, 1.67, 19.696], [6.57, 3.534, 20.35], [6.618, 0.075, 22.404], [6.317, 0.328, 20.264], [2.224, 1.711, 18.949], [7.665, 9.225, 14.18], [2.809, 0.076, 23.926], [9.949, 5.053, 19.924], [10.454, 1.831, 21.913], [2.482, 8.827, 22.112], [7.455, 1.696, 17.746], [9.205, 5.326, 23.5], [6.617, 3.577, 22.404], [5.202, 1.832, 21.92], [2.122, 0.835, 17.12], [7.182, 9.278, 18.047], [2.808, 7.076, 23.925], [10.102, 8.608, 19.828], [2.481, 5.327, 22.113], [9.605, 7.333, 15.015], [10.094, 9.723, 13.311], [0.393, 2.01, 10.935], [10.3, 2.296, 13.446], [5.826, 0.024, 15.37], [10.084, 10.188, 11.075], [10.457, 2.545, 15.549], [2.605, 7.841, 18.441], [0.97, 8.668, 15.084], [0.533, 4.856, 15.216], [3.847, 7.326, 12.92], [2.432, 4.071, 18.252], [3.224, 5.018, 15.631], [5.455, 10.09, 12.728], [1.38, 6.833, 16.513], [6.238, 4.747, 17.968], [3.776, 3.613, 14.031], [8.005, 0.713, 12.573], [1.388, 0.521, 15.119], [4.174, 1.38, 19.867]]}, "structure_after_r2SCAN": {"cell_angstrom": [10.5, 10.5, 29.0], "elements": "O O Si Si O O O O O Si O O O Si Si Si O O Si O Si O O Si O Si O Si O O O O O O O Si Si O Si O Si Si Si O O O Si Si O Si O O O O Si O O Si O O O O O O Si O O O O O Si O Hf O O O O Hf Hf Hf O O O O O Hf O Hf O Hf O O O O Hf Hf O O Hf O O O Hf Hf Hf O O O O Hf O O Hf O O Hf Hf O O O O O O O O Hf O Hf O O O O Hf O O O Hf Hf O Hf O O Hf O O O O O O Eu Eu Eu Eu O Eu Eu O O O O Eu O O Eu", "tags": "01011100010100111110101100111011011000000010000101000001101110110101001122121222111121212111222212121112122211222112112212211112111212212221121211111111111111111111", "positions_angstrom": [[4.548, 9.423, 6.113], [9.974, 3.657, 9.044], [1.286, 8.733, 8.722], [0.731, 2.723, 9.456], [8.509, 3.599, 16.441], [2.517, 9.043, 13.6], [8.358, 1.677, 8.283], [8.595, 7.397, 7.577], [8.01, 4.345, 7.388], [4.583, 5.76, 9.963], [7.079, 8.586, 5.624], [1.717, 0.88, 12.506], [4.397, 6.359, 8.5], [4.321, 5.8, 7.004], [4.619, 1.007, 15.7], [5.703, 9.198, 14.018], [8.949, 8.743, 9.866], [7.737, 6.702, 12.386], [7.505, 5.945, 10.966], [0.946, 1.65, 8.265], [9.338, 7.415, 9.04], [2.76, 8.645, 8.035], [6.404, 1.111, 9.741], [8.443, 10.131, 13.724], [8.089, 6.135, 5.397], [7.242, 4.876, 6.044], [8.623, 0.158, 15.282], [3.696, 2.789, 9.637], [3.829, 0.791, 17.093], [6.336, 0.711, 5.141], [4.805, 4.934, 12.81], [3.414, 6.351, 10.873], [6.229, 2.314, 7.181], [1.632, 6.462, 13.887], [1.635, 3.489, 12.722], [0.662, 1.818, 6.654], [0.393, 9.435, 6.047], [3.767, 2.085, 8.115], [6.037, 2.273, 5.583], [2.039, 2.406, 6.079], [8.977, 3.139, 7.852], [6.831, 1.205, 8.181], [2.216, 0.096, 13.812], [0.237, 0.528, 5.748], [6.647, 10.227, 7.56], [4.456, 2.57, 5.442], [3.451, 2.866, 6.698], [1.486, 5.392, 15.101], [1.895, 8.942, 5.606], [0.73, 2.228, 12.389], [9.952, 2.892, 6.57], [6.951, 3.549, 5.072], [3.434, 4.455, 6.98], [9.718, 8.455, 5.454], [8.378, 7.651, 5.989], [4.082, 1.778, 10.855], [2.161, 3.372, 9.773], [3.227, 8.516, 6.461], [9.649, 8.324, 17.709], [6.034, 6.356, 10.435], [3.47, 1.005, 14.45], [3.613, 6.975, 6.133], [5.821, 2.574, 12.771], [4.635, 4.117, 9.823], [6.135, 9.835, 6.063], [8.697, 6.155, 9.909], [0.512, 7.299, 8.899], [7.263, 4.376, 11.46], [0.296, 9.447, 7.66], [5.799, 5.492, 6.437], [6.242, 4.146, 12.698], [1.305, 9.503, 10.125], [0.851, -0.524, 22.213], [4.686, 8.23, 21.734], [8.738, 2.606, 19.511], [-0.518, -0.52, 23.686], [8.583, 6.291, 19.674], [8.688, 1.226, 23.314], [0.85, 6.476, 22.212], [8.688, 8.224, 23.316], [0.613, 3.104, 20.085], [8.64, -0.215, 19.436], [1.795, 8.989, 16.754], [7.37, 5.891, 16.201], [4.731, 6.479, 23.692], [7.375, 6.755, 14.29], [7.542, -0.524, 23.742], [4.819, 4.64, 19.492], [1.963, 1.226, 21.93], [8.316, 9.939, 17.322], [3.284, 5.556, 18.572], [-0.144, 4.763, 18.059], [-0.517, 6.479, 23.687], [7.542, 2.977, 23.74], [3.435, 8.225, 23.317], [6.099, 6.476, 22.218], [-0.364, 0.684, 17.486], [9.935, 4.732, 21.729], [5.82, 0.967, 11.58], [7.211, 1.226, 21.93], [5.277, 2.474, 15.527], [0.594, 9.801, 20.143], [6.633, 3.972, 16.168], [0.85, 2.976, 22.213], [5.595, 8.323, 19.367], [7.542, 6.475, 23.743], [4.731, -0.522, 23.691], [7.211, 4.727, 21.929], [6.931, 4.632, 14.119], [7.212, 1.338, 19.54], [7.213, 8.226, 21.93], [4.731, 2.978, 23.692], [3.435, 4.726, 23.318], [0.676, 6.807, 19.98], [3.564, 3.063, 19.443], [3.436, 1.225, 23.319], [9.431, 5.544, 16.414], [5.747, 6.448, 20.082], [9.936, 8.231, 21.73], [4.685, 4.731, 21.735], [3.818, 8.825, 18.883], [-0.518, 2.978, 23.685], [2.29, 2.977, 23.74], [5.33, 7.62, 14.219], [1.502, 2.385, 16.357], [-0.104, 1.091, 19.532], [6.035, 2.848, 20.146], [6.1, -0.525, 22.219], [5.938, -0.304, 20.114], [1.801, 1.168, 18.811], [7.336, 8.906, 14.071], [2.29, -0.524, 23.741], [9.454, 4.48, 19.754], [9.935, 1.231, 21.728], [1.964, 8.227, 21.926], [7.051, 1.025, 17.652], [8.687, 4.726, 23.315], [6.099, 2.977, 22.218], [4.684, 1.232, 21.734], [1.731, 0.449, 16.942], [6.873, 8.669, 17.918], [2.29, 6.476, 23.74], [9.589, 8.002, 19.671], [1.963, 4.727, 21.928], [9.232, 7.01, 14.953], [9.788, 9.409, 13.197], [0.224, 1.987, 10.83], [9.94, 1.984, 13.286], [5.484, -0.308, 15.288], [9.99, 10.16, 11.026], [9.988, 2.182, 15.447], [2.128, 7.44, 18.315], [0.623, 8.307, 14.898], [0.088, 4.507, 15.102], [3.513, 7.051, 12.832], [1.953, 3.711, 18.104], [2.862, 4.606, 15.337], [5.171, 9.826, 12.631], [1.048, 6.371, 16.384], [5.834, 4.3, 17.864], [3.544, 3.272, 13.68], [7.698, 0.427, 12.516], [1.048, 0.199, 14.952], [3.841, 0.918, 19.603]]}, "run_times": ["melt and quench of 2 cells with the learned potential PET-MAD, 64 runs (164 atoms): 2,331 to 5,099 s each on 4 vCPUs (AMD EPYC, Intel Xeon).", "r²SCAN relaxation in VASP, 128 runs (164 atoms): 930 to 4,250 s each on 16 vCPUs (AMD EPYC, Intel Xeon).", "HSE06 single point in VASP, 4 runs (164 atoms): 1,273 to 1,551 s each on 16 vCPUs (AMD EPYC)."]}